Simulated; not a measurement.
{"formula": "V5Mn6Al", "space_group": "Immm", "property": "plasma frequency and Fermi velocity", "method": {"name": "r²SCAN", "program": "The DFT code and BoltzTraP2 26.3.1", "known_error": "In our tests on 28 metals, its plasma frequencies missed the measured ones by 13% in the median and were mostly too high, most of all in the magnets Fe and FeSn, at 1.7 and 2.6 times the measured."}, "notes": ["BoltzTraP2 interpolated the bands from 1513 irreducible k-points. The sums over the Fermi surface are at 300 K, without spin–orbit coupling. The plasma frequency is Drude's, unscreened. All electrons are taken to have one mean free path λ, which isn't calculated. Correlations that make electrons heavier are left out.", "These are the figures of the magnetic order that is given, and can change much with that order.", "The remaining notes are on the crystal's structure and ground state.", "r²SCAN can give a metal moments that are too large, or that the real one lacks, and can choose the wrong order.", "r²SCAN's large moments on V made several metals' volumes over 5% too large in our tests."], "structure": {"cell": {"a": 4.221, "b": 5.979, "c": 12.67}, "sites": [["V", "2a", 0, 0, 0], ["V", "4i", 0, 0, 0.339], ["V", "4j", 0.5, 0, 0.1681], ["Mn", "4h", 0, 0.2571, 0.5], ["Mn", "8l", 0, 0.2476, 0.1683], ["Al", "2d", 0.5, 0, 0.5]], "relaxed_in": "r²SCAN", "starting_structure": "a calculated one from the Alexandria database"}, "values": {"plasma_frequency_eV": 3.26, "rms_fermi_velocity_1e5_m_per_s": 3.38, "resistivity_times_mean_free_path_1e-16_ohm_m2": 17.7, "lowest_plasma_frequency_eV": 2.79, "highest_plasma_frequency_eV": 3.48, "resistivity_times_mean_free_path_along_best_axis_1e-16_ohm_m2": 16.2, "resistivity_times_mean_free_path_along_worst_axis_1e-16_ohm_m2": 21.1, "spin_polarisation_of_current_percent": 89}, "ground_state": {"method": "r²SCAN", "program": "dft", "energy_above_hull_meV_per_atom": 0, "magnetic_order": "ferrimagnetic"}, "notes_on_the_results": {"notes": ["The plasma frequency is 3.48 eV along a, 3.46 along c and 2.79 along b, with a root mean square of 3.26.", "The resistivity times λ is 16.2 × 10⁻¹⁶ Ω m² along a, 16.5 along c and 21.1 along b, with a harmonic mean of 17.7.", "The mean plasma frequency is 3.17 eV for the majority spin and 0.76 eV for the minority spin, which add in squares. In these sums the two spins have 0.37 and 0.10 states per eV and atom, with root-mean-square velocities of 3.70 and 1.72 × 10⁵ m/s. With one relaxation time, the current's spin polarisation is 89%, in favour of the majority spin."]}, "run_times": {"this_property": ["r²SCAN single point with band energies, 11 runs (12 atoms, 540 k-points, spin-polarised): from 22 s (bands at 93 k-points) to 44 s (bands at 379 k-points) on 16 vCPUs (AMD EPYC), summing to 6.0 min.", "BoltzTraP2, band interpolation and Boltzmann transport, 4 runs (12 atoms, 15 bands): from 6 s (93 irreducible k-points) to 15 s (1,513 irreducible k-points) on 4 vCPUs (Intel Xeon), summing to 37 s.", "Together these used 99 vCPU-minutes."]}}